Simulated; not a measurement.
{"series": "Capture at the levels of As_Ga in zinc-blende GaP", "what_changes": "the charge", "about": "These values are gathered from the members' own records, and the series may have further members that aren't given here. A pair of members is compared in the methods that have both. The methods disagree on it if two put it in opposite orders, each by more than any stated margin, and it's otherwise too close to tell if one is within that margin. Signs are counted likewise. A percentage is null where the mean size is within the margin. Agreement between methods doesn't show that they're right.", "quantities": [{"quantity": "the level above the valence band, in eV", "methods_and_checks": ["DFT, in supercells of 120 to 224 sites, with the screened hybrid HSE06, r²SCAN with 1/ε∞ of exact exchange (DD-r²SCAN), the middle-range hybrid HISS and plain r²SCAN. Each has its own band edges and its own curves, along the line between the two charges' minima. A small v is a vacancy. HSE06's levels passed their lab check, missing 55 measured ones, mostly in Si, Ge and GaN, by 0.13 eV on average (10% of the gap), while HISS's and r²SCAN's failed it. HSE06's differences within a host missed by 0.14 eV, nearly their own mean size, its only three in oxides were about 0.4 eV too shallow, and no gate oxide or silicon nitride was checked."], "members": [{"member": "(+2/+1)", "note": "Its own record has further notes.", "HSE06": 0.8, "DD-r²SCAN": 0.74, "HISS": 1.05, "r²SCAN": 0.43}, {"member": "(+1/0)", "HSE06": 1.17, "DD-r²SCAN": 1.18, "HISS": 1.44, "r²SCAN": 0.86}, {"member": "(0/-1)", "note": "Its own record has further notes.", "HSE06": 2.14, "DD-r²SCAN": 2.12, "r²SCAN": 1.83}]}, {"quantity": "the mean of the two charges' relaxation energies, in eV", "methods_and_checks": ["DFT, in supercells of 120 to 224 sites, with the screened hybrid HSE06, r²SCAN with 1/ε∞ of exact exchange (DD-r²SCAN), the middle-range hybrid HISS and plain r²SCAN. Each has its own band edges and its own curves, along the line between the two charges' minima. A small v is a vacancy. These missed their lab check: 20 in HSE06, mostly in GaN, were too large by 0.17 eV on average (53% of their mean), as an offset and not a factor, though changes within a host were good to 28%."], "members": [{"member": "(+2/+1)", "note": "Its own record has further notes.", "HSE06": 0.24, "DD-r²SCAN": 0.24, "HISS": 0.27, "r²SCAN": 0.22}, {"member": "(+1/0)", "HSE06": 0.18, "DD-r²SCAN": 0.18, "HISS": 0.19, "r²SCAN": 0.16}, {"member": "(0/-1)", "note": "Its own record has further notes. HSE06's, DD-r²SCAN's, HISS's and r²SCAN's rest on an extended curve.", "HSE06": 0.55, "DD-r²SCAN": 0.54, "HISS": 0.59}]}, {"quantity": "the classical barrier to capturing an electron, in eV, where the level is in the gap and the curves give one under 2.5", "methods_and_checks": ["DFT, in supercells of 120 to 224 sites, with the screened hybrid HSE06, r²SCAN with 1/ε∞ of exact exchange (DD-r²SCAN), the middle-range hybrid HISS and plain r²SCAN. Each has its own band edges and its own curves, along the line between the two charges' minima. A small v is a vacancy. These missed their lab check: half of 16 in HSE06 were 0.12 to 2.3 eV where the measured activation energy is under 0.09, so a high one doesn't show that the real capture is slow."], "members": [{"member": "(+2/+1)", "note": "Its own record has further notes. HSE06's, DD-r²SCAN's, HISS's and r²SCAN's rest on an extended curve."}, {"member": "(+1/0)", "note": "r²SCAN's rests on an extended curve."}, {"member": "(0/-1)", "note": "Its own record has further notes. HSE06's and r²SCAN's rest on an extended curve.", "HSE06": 0.08, "DD-r²SCAN": 0.04, "HISS": 0.07}]}, {"quantity": "the classical barrier to capturing a hole, in eV, where the level is in the gap and the curves give one under 2.5", "methods_and_checks": ["DFT, in supercells of 120 to 224 sites, with the screened hybrid HSE06, r²SCAN with 1/ε∞ of exact exchange (DD-r²SCAN), the middle-range hybrid HISS and plain r²SCAN. Each has its own band edges and its own curves, along the line between the two charges' minima. A small v is a vacancy. These missed their lab check: half of 16 in HSE06 were 0.12 to 2.3 eV where the measured activation energy is under 0.09, so a high one doesn't show that the real capture is slow."], "members": [{"member": "(+2/+1)", "note": "Its own record has further notes.", "r²SCAN": 0.06}, {"member": "(+1/0)"}, {"member": "(0/-1)", "note": "Its own record has further notes. HSE06's is not found, as the level stops moving."}]}]}